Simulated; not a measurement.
{"property": "core-level binding energies and their shifts (XPS)", "surface": "bare amorphous Al₂O₃", "species": "HF (hydrogen fluoride), adsorbed whole. Its F is bonded to 1 Al of the surface. It donates 1 hydrogen bond.", "series": ["Core levels after adsorption of the hydrides of C, N, O and F on bare amorphous Al₂O₃, changing the element", "Core levels after adsorption of the hydrogen halides on bare amorphous Al₂O₃, changing the halogen", "Core levels after adsorption of HF on bare Al₂O₃, changing its form and face", "Core levels after adsorption of HF on amorphous Al₂O₃, changing how the surface is ended"], "slab": "The slab was cut from a glass that the learned potential PET-MAD-S 1.6 quenched from the melt, and that r²SCAN+rVV10 relaxed to zero stress. Its lower part is held, and carries three split water molecules. That potential placed the water, and annealed the slab, and r²SCAN+rVV10 then chose among several forms. Here its cell has 36 Al, 57 O, 7 H and F in all, on 1.11 nm², which makes 0.90 of the added species per nm². This is one patch of 1.1 nm² of one glass, whose sites differ from each other and from other patches'.", "definition": "A binding energy is the energy that takes one electron out of that atom's core shell, with the other electrons relaxed and the nuclei held, as in the main line of an X-ray photoelectron spectrum (XPS). It counts from the clean face's vacuum level, with the substrate's own lines held where they are on the clean face, as spectra are aligned in practice. A measured spectrum counts from the sample's Fermi level, and so lies several eV lower, so it's the distances between the lines here, the substrate's included, that compare with one. A shift is this line less the other, so that a positive one is a higher binding energy. Its initial-state part is the change in the depth of the shell's Kohn–Sham level without a hole, and its final-state part is the rest, which is negative where the hole is better screened. Satellites, multiplets and vibrations are left out.", "method": "Plane-wave PAW DFT in VASP 6.6.1, in r²SCAN, HSE06 and PBEsol, all on that one structure, with a cutoff of 450 eV, real-space projectors, Gaussian smearing of 0.05 eV, the Γ point, and the Coulomb kernel cut off across the vacuum. The PAW files are Al_GW, O, H and F. Each energy is the difference of two self-consistent total energies, with and without the hole (ΔSCF). The hole is spherical and has no spin, and the rest of the core is frozen. The runs have no spin. The electron leaves the slab. Our own classical correction turns the thin slab, with a hole in every cell, into a thick solid with one hole. It treats the hole as a charge in a layered dielectric (after Komsa and Pasquarello, Phys. Rev. Lett. 110, 095505, 2013), whose permittivity is the slab's own answer to a field in r²SCAN. With a hole the bands' fillings are held, with few or no empty bands, so VASP's warnings of too few bands and of their order are expected. The energy is minimised until a step gains under 3 meV, or for at most 16 steps (twice, if those still gain over 30), in PBEsol from the ground state's orbitals, and then in each other functional from the last one's. That aims at the state which grows out of the ground state, though where the hole pulls an empty level down, electrons can drift into it. Charges are Bader's, from critic2, and count the hole's own. They're only a rough guide to a shift, since a hole makes its atom's basin swell, and the border between two atoms of one element moves easily. So a species' gain of Bader electrons overstates what the hole draws from the slab, most of all where its atom is bonded to the surface. A bond here is a distance within about 0.4 Å of the sum of two covalent radii.", "scale": "The calculation gives only differences, so each functional is made to match one measured line of each element, which no shift depends on: F 1s at 694.31 eV in HF gas (as given by Beach, 1985); Al 2p3/2 at 72.7 eV from the Fermi level in aluminium (as given by Preobrajenski et al., 2021), with HSE06 made to match r²SCAN on AlCl3 gas instead; O 1s at 539.9 eV in H2O gas (as given by Ozaki et al., 2016). ", "known_errors": "Our lab check was on OH, water and small molecules on oxides, half of them on TiO₂. r²SCAN missed 14 measured shifts between two lines of one element in one sample by 0.30 eV on average, or 11% of their mean size (HSE06 by 0.31 eV and PBEsol by 0.29 eV), and by 1.1 at most, and had the right sign in 14 of the 14 of 0.2 eV or more. It missed 4 distances between lines of unlike elements by 0.34 eV on average, or 0.16% (HSE06 by 0.26 eV and PBEsol by 0.53 eV), and by 0.5 at most. That met our own marks. It had no case like this one, with such a species on this sort of substrate, so these values' errors may be larger. The scale of Al is set in a metallic crystal, and carries over to other materials less well. On such scales r²SCAN's binding energies of gases were off from measurements by -0.1 to +0.1 eV for Sn, -1.2 to -0.3 eV for Ti, -1.1 to -0.3 eV for Cr, +0.3 to +0.4 eV for Fe and +0.2 to +0.9 eV for Co (at most 0.3%), and no other element was tested. A distance between such a line and another element's has that error too, and shifts between like compounds should be surer. On the molecules by which we chose the PAW files, r²SCAN's shifts differed on average from those of all-electron PySCF, whose whole core relaxes, by 0.03 eV for F (3%; 8 molecules; 0.01 eV in the final-state part alone), 0.15 eV for Al (6%; 6 molecules; 0.09 eV in the final-state part alone) and 0.03 eV for O (2%; 8 molecules; 0.05 eV in the final-state part alone). In tests on a few insulators and semiconductors, a line moved by 0.03 eV on average and 0.16 at most with the holes twice as far apart, at the same coverage (21 holes, in PBEsol); by 0.03 eV on average and 0.10 at most with a thicker slab (9 holes, in PBEsol); by 0.01 eV on average and 0.08 at most with a finer k-mesh (15 holes, in PBEsol); by 0.03 eV on average and 0.13 at most with a cutoff of 600 eV and exact projectors (9 holes, in r²SCAN). Between our thin slabs of one compound, the distance of the substrate's own lines from each other varies by up to about 0.4 eV (0.7 in SrTiO₃). No shift of a surface species from a free molecule was checked against measurements, and such a one also has the error of the face's vacuum level. The lines are for this coverage, and include the field of the species in the other cells. In three PBEsol tests outside metals, a quarter of the coverage moved a line by 0.14 to 0.37 eV, or 14 to 27% of the species' change to the vacuum level. A line also depends on its structure: bonds 0.02 Å shorter moved one molecule's Hf 4f by 0.22 eV.", "substrate": {"about": "Its own lines are of a hole on one atom near the clean slab's middle, which is only 4 Å under its outermost atoms, moved by their initial-state shifts to the mean of that element's atoms there.", "binding_energy_eV": {"Al 2p3/2": {"r²SCAN": 80.01, "HSE06": 79.96, "PBEsol": 79.77}, "O 1s": {"r²SCAN": 536.87, "HSE06": 536.83, "PBEsol": 536.89}}, "standard_deviation_of_those_atoms'_levels_in_r²SCAN_eV": {"Al": 0.31, "O": 0.49}, "electronic_permittivity_in_the_slab's_middle_in_r²SCAN": 2.8, "change_of_the_vacuum_level_from_the_clean_face's_in_r²SCAN_eV": -0.07}, "lines": [{"line": "F 1s", "atom": "F1", "which_is": "F in HF, bonded to H, and to Al of the surface", "atoms_like_it_with_itself": 1, "bond_lengths_ang": {"H": [1.01], "surface Al": [2.06]}, "hydrogen_bonds": ["donated to O, 1.53 Å from the H"], "height_over_the_clean_face's_outermost_heavy_atom_ang": -0.5, "binding_energy_eV": {"r²SCAN": 692.58, "HSE06": 692.5, "PBEsol": 692.45}, "shifts": [{"from": "free HF's F bonded to H", "eV": {"r²SCAN": -1.73, "HSE06": -1.81, "PBEsol": -1.86}, "initial-state_part_in_r²SCAN_eV": 0.83, "final-state_part_in_r²SCAN_eV": -2.56}], "in_r²SCAN": {"bader_charge_without_and_with_the_hole_e": [-0.84, -0.04], "species'_gain_of_bader_electrons_with_the_hole": 0.19, "correction_for_the_hole's_images_already_included_eV": 2.63}}, {"line": "Al 2p3/2", "atom": "Al2", "which_is": "surface Al bonded to 4 O, and to F of the species", "atoms_like_it_with_itself": 1, "bond_lengths_ang": {"O": [1.77, 1.8, 1.81, 1.9], "species F": [2.06]}, "height_over_the_clean_face's_outermost_heavy_atom_ang": -2.4, "binding_energy_eV": {"r²SCAN": 80.59, "HSE06": 80.57, "PBEsol": 80.32}, "shifts": [{"from": "the substrate's own line", "eV": {"r²SCAN": 0.58, "HSE06": 0.6, "PBEsol": 0.55}, "initial-state_part_in_r²SCAN_eV": 0.39, "final-state_part_in_r²SCAN_eV": 0.19}], "in_r²SCAN": {"bader_charge_without_and_with_the_hole_e": [2.51, 2.96], "correction_for_the_hole's_images_already_included_eV": 2.47}}], "agreement_of_the_functionals": {"shifts_whose_sign_they_agree_on": 2, "shifts_whose_sign_they_disagree_on": 0, "their_mean_span": "0.09 eV, or 8% of the shifts' mean size"}, "clean_face's_top_atoms'_binding_energies_in_r²SCAN_eV": ["Al bonded to 4 O, 1.8 Å deep: 80.06", "Al bonded to 5 O, 0.9 Å deep: 79.80", "Al bonded to 5 O, 2.2 Å deep: 80.39", "Al bonded to 3 O, 0.5 Å deep: 79.98"], "structure": {"about": "In Å, with z along the outward normal. The atoms with lines are numbered, and the rest of the species and the slab's nearest atoms follow.", "cell_ang": [[10.363, 0.0, 0.0], [-0.074, 10.699, 0.0], [0.0, 0.0, 21.0]], "atoms": ["F1 0.00 0.00 0.00", "Al2 -0.85 0.38 -1.84", "H 0.72 -0.70 -0.12", "O 1.89 -1.61 -0.53", "O -1.49 1.96 -1.37", "O -0.61 -1.39 -2.04", "O 0.86 0.55 -2.40", "O -2.05 0.39 -3.31", "Al 1.26 -3.26 -0.80", "O -3.15 0.03 -0.40", "Al 1.09 -1.27 -2.91", "Al 3.32 -0.87 -1.22", "Al -3.12 1.70 -0.69", "O -0.24 -3.46 0.01", "Al -1.28 -0.36 -4.81", "Al 1.98 1.70 -1.76", "Al -1.73 -2.59 -2.64", "O 3.48 0.88 -1.04", "O 0.50 -1.01 -4.59", "O 1.47 2.95 -0.72", "Al -3.73 0.89 -3.55", "Al -4.02 -1.00 -1.41", "O 1.20 -3.12 -2.61", "Al -1.98 3.70 -1.67", "O -1.83 -2.03 -4.30"]}, "run_times": ["the ground state of a slab in VASP, in PBEsol and then r²SCAN and then HSE06, with its answer to a field (101 atoms): 799 s on 16 vCPUs (AMD EPYC).", "a core hole of a slab in VASP, in PBEsol and then r²SCAN and then HSE06, 2 runs (101 atoms): 225 to 332 s each on 16 vCPUs (AMD EPYC)."]}